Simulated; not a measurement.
{"formula": "EuO", "space_group": "Fm-3m", "property": "the elastic constants, and the bulk, shear and Young's moduli, in a hybrid", "method": {"name": "small strains in a hybrid, starting from the crystal as relaxed in r²SCANh", "program": "dft", "run_in": "r²SCANh", "in_general": "The crystal is strained slightly along each independent direction, in the hybrid that relaxed it and its own magnetic order. Each cell's atoms are relaxed on a coarse k-mesh, and r²SCAN's change of stress on a fine one corrects for that, except in a magnetic or correlated insulator, or where a strain nearly closes r²SCAN's gap. The moduli are Hill's means at 0 K. The DFT code relaxes the crystal and each strained cell's atoms, and gives the stresses. Our own scripts combine them and fit the constants."}, "caution": "Some of these results are doubtful; see the notes after them.", "structure": {"cell": {"a": 5.08}, "sites": [["Eu", "4a", 0, 0, 0], ["O", "4b", 0.5, 0.5, 0.5]], "relaxed_in": "r²SCANh", "starting_structure": "a measured one from the Crystallography Open Database"}, "values": {"bulk_modulus_in_GPa": 101, "shear_modulus_in_GPa": 64, "Young's_modulus_in_GPa": 159}, "notes_on_the_results": {"notes": ["The DFT code strained the relaxed crystal in r²SCANh. Its largest moment is 6.73 μB. Its stresses are corrected for a coarse k-mesh by runs of r²SCAN. r²SCAN has next to no gap there, so that correction is rough. With unscreened exchange a metal's shear constants may be further off.", "Elastic constants in GPa (atoms relaxed under strains of about 2%): C₁₁ = 208, C₁₂ = 48.0, C₄₄ = 55.3.", "A polycrystal, by Hill's mean: bulk modulus 101 GPa, shear modulus 64.2 GPa, Young's modulus 159 GPa, Poisson's ratio 0.24.", "With 2,000 k-points on the coarse mesh in place of 1,331, the bulk and shear moduli are 101 and 64.2 GPa, and single strains' stiffnesses move by up to 1%.", "Held at the hybrid's lattice and not its own, and with its atoms relaxed, r²SCAN gives a bulk modulus of 96.3 GPa and a shear modulus of 63.1 GPa."], "on_the_method": {"caveats": ["The DFT code strained the relaxed crystal in r²SCANh. Its largest moment is 6.73 μB. Its stresses are corrected for a coarse k-mesh by runs of r²SCAN.", "r²SCAN has next to no gap there, so that correction is rough. With unscreened exchange a metal's shear constants may be further off.", "With 2,000 k-points on the coarse mesh in place of 1,331, the bulk and shear moduli are 101 and 64.2 GPa, and single strains' stiffnesses move by up to 1%."]}}, "run_times": {"this_calculation": ["r²SCAN relaxation in a fixed cell for the elastic constants, 3 runs (2 atoms, 23×23×23 k-mesh, spin-polarised, 1 step): 5 to 24 s each on 16 vCPUs (AMD EPYC), summing to 48 s.", "r²SCANh relaxation in a fixed cell for the elastic constants, 3 runs (2 atoms, 11×11×11 k-mesh, spin-polarised, 1 step): 63 s to 2.9 min each on 16 vCPUs (AMD EPYC), summing to 6.8 min.", "r²SCAN single point for the elastic constants, 6 runs (2 atoms, spin-polarised): from 6 s (11×11×11 k-mesh) to 25 s (2,000 k-points) on 4 vCPUs (Intel Xeon), summing to 1.9 min.", "r²SCAN single point for the elastic constants, 2 runs (2 atoms, 23×23×23 k-mesh, spin-polarised): 19 to 20 s each on 16 vCPUs (AMD EPYC).", "r²SCANh single point for the elastic constants, 2 runs (2 atoms, 2,000 k-points, spin-polarised): 2.8 to 4.6 min each on 16 vCPUs.", "Together these used 4.3 vCPU-hours."]}}